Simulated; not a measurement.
{"formula": "EuZrAs2", "space_group": "R-3m", "property": "magnetic ground state among collinear orders", "method": {"name": "r²SCAN", "program": "dft", "known_error": "On compounds whose moments are Eu's in our tests, it told rightly whether a magnet has a net moment or is an antiferromagnet in 40 of 65, gave a net moment to 25 of the 51 antiferromagnets, and gave moments to all 6 that have no magnetic order. Its competing phases and elements may have used any of our builds. Put on one zero, their energies agreed within 0.13 meV per atom in nine of ten, but about one magnetic run in fifty ended in another state."}, "notes": ["The moments are spins alone, and a site's is that within a sphere whose radius is about 0.4 of its atom's shortest bond.", "r²SCAN can make the volume of a compound of divalent Eu 5% too small.", "r²SCAN can choose the wrong magnetic order in a metal."], "caution": "Some of these results are doubtful; see the notes after them.", "structure": {"cell": {"a": 4.007, "c": 20.434}, "sites": [["Eu", "3a", 0, 0, 0], ["Zr", "3b", 0, 0, 0.5], ["As", "6c", 0, 0, 0.2412]], "relaxed_in": "r²SCAN", "starting_structure": "a calculated one from the Alexandria database"}, "values": {"magnetic_order": "antiferromagnetic", "kind_of_order_is_decided_in_this_method": true, "net_moment_μB_per_formula_unit": 0.0, "site_moments_μB": {"Eu": [6.68, -6.68], "As": [0.04, -0.04]}, "list_of_orders": [{"order": "the ground state's order (spins opposed in none of the Eu–Eu pairs at 4.01 Å, none at 6.94 Å and all at 7.19 Å)", "energy_meV_per_magnetic_atom": -7.4}, {"order": "parallel spins", "energy_meV_per_magnetic_atom": 0}, {"order": "spins opposed in 2/3 of the Eu–Eu pairs at 4.01 Å, 2/3 at 6.94 Å and 2/3 at 7.19 Å", "energy_meV_per_magnetic_atom": 1.4}, {"order": "spins opposed in 2/3 of the Eu–Eu pairs at 4.01 Å, 1/3 at 6.94 Å and 1/3 at 7.19 Å", "energy_meV_per_magnetic_atom": 4.0}]}, "ground_state": {"method": "r²SCAN", "program": "dft", "energy_above_hull_meV_per_atom": 0}, "notes_on_the_results": {"notes": ["By their coarse meshes of k-points, the list's energies can be several meV off.", "Spins are parallel out to 6.94 Å, and opposed in all of the Eu–Eu pairs at 7.19 Å and in none at 8.01 Å. The spins form alternating (001) layers, 6.8 Å apart.", "This is the lowest state found from five collinear starts. The list's distances and energies, per Eu, are from rougher runs with fewer k-points, on the structure relaxed from parallel spins. With the full k-points, and relaxed only where that promised a gain, this state lies 4.4 meV per Eu below parallel spins. Relaxing this order promised next to no gain, so its structure is the one to which the parallel start relaxed. The list leaves out further states, from +5.9 up.", "r²SCAN puts europium's filled 4f states too high, which often closes a gap. In that functional the crystal's electrons nearly fill whole bands, so the real one may well be a semiconductor."]}}